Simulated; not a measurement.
{"material": "ScSb on InP(001)", "family": "metallic compounds on III–V and II–VI semiconductors", "design": {"semiconductor": "InP", "face": "(001)", "contact": "ScSb"}, "name": "ScSb on InP(001)", "semiconductor": "InP", "semiconductor_face": "(001)", "contact": "ScSb", "contact_structure": "relaxed from COD 1527139", "contact_space_group": "Fm-3m", "spin": "none, so any magnetic order is left out", "terminating_element": null, "segregated_element": null, "method": "Periodic cells of alternating semiconductor and contact, each with two interfaces and its own orientation of the contact, which takes the strain. The learned potential PET-MAD chose each cell's endings and arrangement. Our DFT code then relaxed all but the semiconductor's middle in r²SCAN (PAW, 480 eV). A barrier joins r²SCAN's Fermi level to the bulk's HSE06 band edges through the electrostatic potential in that middle, with spin–orbit coupling in the valence edge. It and the interface energy are means of the cell's two interfaces. The interface energy is against the bulk semiconductor and the strained contact, whose strain energy is the learned potential's, at the chemical potentials given, which are in the middle of any range that is left free, and against the pure element for any added atoms. That with no reservoir has each cell at the potentials that favour it least, of those that the two crystals allow. A relaxation has settled once its forces are under 0.12 eV/Å and the next step promises under 0.03 eV, or once they are under 0.35 eV/Å and two steps have gained under 0.03 eV.", "check_against_measurements": {"summary": "This method failed its comparison with measurements on such contacts. Against 47 published barriers of cleanly laid contacts on III–V crystals, nearly all pure metals and two on an antimony-covered face, it was 0.30 eV off (root mean square), and 0.19 eV too low on average. The difference between two contacts on one crystal was 0.22 eV off, which is worse than the 0.17 eV of predicting none, though the difference between two semiconductors under one metal did beat that. These compounds, the ordered alloys and interface energies are unchecked. So these values are this method's, and aren't known to be a real contact's.", "properties": {}}, "notes": ["every interface is clean and at 0 K; the search lets the outer 3 to 4 Å of each crystal mix, which for a reactive metal can take up most or all of the contact, as that may be only 11 Å thick", "the search is short and can miss the lowest arrangement, and the barriers have no image lowering or band bending", "the k-mesh is shifted to leave out the zone's centre, so states at a band's very edge aren't sampled; a negative barrier means that the Fermi level lies in the band, and its size is rough", "VASP supplied the band edges' small steps from the k-mesh to the true extrema, and the spin–orbit shift"], "caution": "Some of these results are doubtful; see the notes after them.", "electron_barrier_eV": -0.16, "hole_barrier_eV": 1.5, "hse06_band_gap_eV": 1.34, "interface_energy_J_per_m2": -0.13, "interface_energy_with_no_reservoir_J_per_m2": 1.09, "values_are": "means over the cells", "cells_without_a_result": 0, "barrier_standard_error_eV": 0.14, "barrier_standard_error_is": "from the 0.14 eV by which such a contact's cells usually scatter", "chemical_potentials_against_the_elements_eV": {"In": -0.38, "P": -0.38, "Sc": -1.14, "Sb": -1.14}, "cells": [{"contact_face": "(100)", "contact_strains_percent": [0.4, 0.4], "area_angstrom2": 69.7, "formula": "In32P36Sb12Sc20", "electron_barrier_eV": -0.16, "hole_barrier_eV": 1.5, "interface_energy_J_per_m2": -0.13, "k_mesh": [4, 4, 1], "largest_force_eV_per_angstrom": 0.066, "relaxation_settled": true, "thickest_mixed_layer_angstrom": 0.0, "contact_atoms": 32, "contact_atoms_over_3.6_angstrom_from_the_semiconductors": 16, "structure_from_the_learned_potential": {"lattice_angstrom": [[8.349, 0.0, 0.0], [0.0, 8.349, 0.0], [-2.615, -2.671, 36.879]], "species": ["Sb", "Sb", "Sb", "Sb", "Sc", "Sc", "Sc", "Sc", "Sc", "Sc", "Sc", "Sc", "P", "P", "P", "P", "In", "In", "In", "In", "P", "P", "P", "P", "In", "In", "In", "In", "P", "P", "P", "P", "In", "In", "In", "In", "P", "P", "P", "P", "In", "In", "In", "In", "P", "P", "P", "P", "In", "In", "In", "In", "P", "P", "P", "P", "In", "In", "In", "In", "P", "P", "P", "P", "In", "In", "In", "In", "P", "P", "P", "P", "In", "In", "In", "In", "P", "P", "P", "P", "Sc", "Sc", "Sc", "Sc", "Sc", "Sc", "Sc", "Sc", "Sb", "Sb", "Sb", "Sb", "Sc", "Sc", "Sc", "Sc", "Sb", "Sb", "Sb", "Sb"], "cartesian_positions_angstrom": [[4.158, 0.54, -15.565], [4.187, 4.714, -15.576], [-0.007, 4.736, -15.54], [0.003, 0.56, -15.529], [2.097, 6.801, -15.414], [6.253, 2.628, -15.416], [2.066, 2.636, -15.393], [6.282, 6.809, -15.396], [4.204, 0.513, -12.819], [4.145, 4.688, -12.826], [0.218, 5.01, -12.782], [8.124, 0.837, -12.774], [2.128, 2.722, -12.713], [6.223, 6.899, -12.713], [6.073, 2.596, -12.689], [2.281, 6.766, -12.691], [1.425, 2.102, -10.278], [6.915, 6.278, -10.278], [6.861, 2.124, -10.215], [1.48, 6.295, -10.219], [2.078, 4.17, -8.905], [2.094, 0.029, -8.901], [6.273, 8.345, -8.9], [6.258, 4.207, -8.895], [4.162, 4.136, -7.406], [4.184, 8.31, -7.406], [-0.0, 4.203, -7.35], [0.004, 8.377, -7.352], [4.173, 6.228, -5.933], [4.176, 2.053, -5.933], [0.002, 6.289, -5.902], [-0.0, 2.114, -5.902], [6.262, 2.087, -4.428], [6.262, 6.262, -4.428], [2.087, 2.087, -4.428], [2.087, 6.262, -4.428], [6.262, 4.174, -2.952], [6.262, 0.0, -2.952], [2.087, 4.174, -2.952], [2.087, 0.0, -2.952], [0.0, 8.349, -1.476], [0.0, 4.174, -1.476], [4.174, 8.349, -1.476], [4.174, 4.174, -1.476], [0.0, 2.087, 0.0], [0.0, 6.262, 0.0], [4.174, 2.087, 0.0], [4.174, 6.262, 0.0], [2.087, 6.262, 1.476], [2.087, 2.087, 1.476], [6.262, 6.262, 1.476], [6.262, 2.087, 1.476], [2.087, 0.0, 2.952], [2.087, 4.174, 2.952], [6.262, 0.0, 2.952], [6.262, 4.174, 2.952], [4.174, 4.174, 4.428], [4.174, 8.349, 4.428], [0.0, 4.174, 4.428], [0.0, 0.0, 4.428], [4.208, 6.263, 5.934], [4.146, 2.085, 5.902], [0.034, 6.259, 5.934], [-0.028, 2.088, 5.902], [6.232, 2.091, 7.35], [6.301, 6.276, 7.406], [2.058, 2.088, 7.351], [2.126, 6.249, 7.406], [2.051, 8.344, 8.896], [6.269, 8.363, 8.905], [2.1, 4.162, 8.908], [6.229, 4.181, 8.899], [8.316, 3.572, 10.209], [4.135, 0.602, 10.209], [4.171, 3.506, 10.287], [8.338, 0.666, 10.284], [3.711, 8.13, 12.68], [7.882, 4.364, 12.686], [7.726, 8.274, 12.706], [3.551, 4.22, 12.71], [1.351, 2.372, 12.763], [5.529, 1.765, 12.77], [1.6, 6.236, 12.818], [5.775, 6.258, 12.824], [7.83, 0.005, 15.389], [3.658, 4.137, 15.388], [3.667, 8.325, 15.408], [7.841, 4.166, 15.411], [1.558, 2.067, 15.518], [5.731, 2.074, 15.528], [1.576, 6.264, 15.566], [5.75, 6.227, 15.575], [5.732, 2.07, 18.434], [5.726, 6.255, 18.459], [1.55, 2.08, 18.415], [1.56, 6.244, 18.438], [3.646, 4.157, 18.438], [3.641, 8.339, 18.438], [7.813, 4.161, 18.439], [7.818, 8.335, 18.438]]}, "structure_relaxed_in_r2scan": {"lattice_angstrom": [[8.349, 0.0, 0.0], [0.0, 8.349, 0.0], [-2.606, -2.642, 36.877]], "species": ["Sb", "Sb", "Sb", "Sb", "Sc", "Sc", "Sc", "Sc", "Sc", "Sc", "Sc", "Sc", "P", "P", "P", "P", "In", "In", "In", "In", "P", "P", "P", "P", "In", "In", "In", "In", "P", "P", "P", "P", "In", "In", "In", "In", "P", "P", "P", "P", "In", "In", "In", "In", "P", "P", "P", "P", "In", "In", "In", "In", "P", "P", "P", "P", "In", "In", "In", "In", "P", "P", "P", "P", "In", "In", "In", "In", "P", "P", "P", "P", "In", "In", "In", "In", "P", "P", "P", "P", "Sc", "Sc", "Sc", "Sc", "Sc", "Sc", "Sc", "Sc", "Sb", "Sb", "Sb", "Sb", "Sc", "Sc", "Sc", "Sc", "Sb", "Sb", "Sb", "Sb"], "cartesian_positions_angstrom": [[4.158, 0.53, -15.549], [4.194, 4.701, -15.56], [-0.008, 4.729, -15.548], [0.011, 0.55, -15.539], [2.11, 6.782, -15.423], [6.243, 2.61, -15.424], [2.068, 2.628, -15.414], [6.277, 6.804, -15.415], [4.259, 0.405, -12.782], [4.088, 4.586, -12.792], [0.217, 5.053, -12.791], [8.128, 0.884, -12.786], [2.06, 2.774, -12.732], [6.278, 6.94, -12.73], [6.03, 2.599, -12.69], [2.315, 6.77, -12.692], [1.434, 2.108, -10.299], [6.914, 6.282, -10.298], [6.851, 2.131, -10.239], [1.496, 6.306, -10.241], [2.082, 4.174, -8.896], [2.093, 0.034, -8.887], [6.268, 8.348, -8.895], [6.257, 4.209, -8.886], [4.165, 4.129, -7.407], [4.184, 8.304, -7.406], [0.001, 4.217, -7.367], [0.001, 8.392, -7.367], [4.172, 6.225, -5.919], [4.177, 2.051, -5.919], [0.001, 6.299, -5.896], [-0.001, 2.124, -5.896], [6.262, 2.087, -4.428], [6.262, 6.262, -4.428], [2.087, 2.087, -4.428], [2.087, 6.262, -4.428], [6.262, 4.174, -2.952], [6.262, 0.0, -2.952], [2.087, 4.174, -2.952], [2.087, 0.0, -2.952], [0.0, 8.349, -1.476], [0.0, 4.174, -1.476], [4.174, 8.349, -1.476], [4.174, 4.174, -1.476], [0.0, 2.087, 0.0], [0.0, 6.262, 0.0], [4.174, 2.087, 0.0], [4.174, 6.262, 0.0], [2.087, 6.262, 1.476], [2.087, 2.087, 1.476], [6.262, 6.262, 1.476], [6.262, 2.087, 1.476], [2.087, 0.0, 2.952], [2.087, 4.174, 2.952], [6.262, 0.0, 2.952], [6.262, 4.174, 2.952], [4.174, 4.174, 4.428], [4.174, 8.349, 4.428], [0.0, 4.174, 4.428], [0.0, 0.0, 4.428], [4.21, 6.264, 5.92], [4.139, 2.086, 5.895], [0.035, 6.259, 5.92], [-0.035, 2.088, 5.895], [6.221, 2.087, 7.366], [6.306, 6.273, 7.409], [2.047, 2.086, 7.366], [2.131, 6.247, 7.408], [2.05, 8.342, 8.884], [6.267, 8.357, 8.895], [2.097, 4.164, 8.897], [6.228, 4.178, 8.888], [8.309, 3.579, 10.232], [4.129, 0.586, 10.232], [4.164, 3.51, 10.309], [8.334, 0.654, 10.308], [3.698, 8.113, 12.686], [7.868, 4.388, 12.689], [7.689, 8.307, 12.72], [3.519, 4.199, 12.722], [1.307, 2.375, 12.772], [5.491, 1.776, 12.775], [1.654, 6.224, 12.786], [5.819, 6.273, 12.792], [7.832, -0.0, 15.399], [3.655, 4.147, 15.403], [3.68, 8.314, 15.417], [7.852, 4.176, 15.42], [1.563, 2.061, 15.524], [5.734, 2.08, 15.53], [1.58, 6.268, 15.552], [5.757, 6.223, 15.56], [5.732, 2.081, 18.432], [5.74, 6.256, 18.446], [1.554, 2.07, 18.425], [1.567, 6.245, 18.439], [3.65, 4.161, 18.433], [3.649, 8.338, 18.434], [7.824, 4.163, 18.434], [7.823, 8.338, 18.432]]}}], "notes_on_the_results": {"notes": ["in cell 1 the two interfaces together are rich in the semiconductor's anions, as the search could choose among a face's endings and add atoms; a real contact with fewer to draw on could have another barrier", "at electron barriers under 0.09 eV the Fermi level is inside r²SCAN's own conduction band, whose electrons may hold the barrier up", "a negative interface energy may mean that the two crystals gain by reacting, or may come from where a free chemical potential was put in its range. The barrier is that of the arrangements found, and another search could give a different one", "the search could add or remove atoms at the chemical potentials given, as if from a reservoir, and the interface energy includes what that gained; had the two crystals been their only source, with pure elements left over, the same cells would give 1.09 J/m², or less if those elements reacted in turn"]}, "run_times": ["structure search with the learned potential PET-MAD, 3 runs (100 to 135 atoms): 426 to 640 s each on 16 vCPUs (AMD EPYC).", "r²SCAN relaxation in our DFT code (100 atoms): 65 s on 16 vCPUs (AMD EPYC).", "r²SCAN single point in our DFT code (100 atoms): 296 s on 16 vCPUs (AMD EPYC)."]}